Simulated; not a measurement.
{"title": "A matched pair for the selective deposition of HfO₂: HfCl₄, with BuCCH as the inhibitor, on W(110) and on SiO₂", "precursor": "HfCl₄ [hafnium tetrachloride]", "inhibitor": "BuCCH [1-hexyne]", "co-reactant": "H₂O [water]", "series": ["Selective deposition: HfCl₄ [hafnium tetrachloride], after each inhibitor, on two surfaces. The first is bare W(110), and the second is amorphous SiO₂ with 4.1 OH per nm²"], "method": "Plane-wave PAW DFT, on periodic slabs. Learned potentials quenched any glass and proposed the poses and paths, and r²SCAN+rVV10 refined the lowest, so it gives the structures, bond lengths and charges. The other functionals' energies are single points on those structures, with hybrids only where the slab has a gap. A lower pose or path may exist, and only a few sorts of first reaction were searched. On a layer those were up to three sorts at what is left of the surface, and one attack on the inhibitor.", "known_errors": "Such calculations failed our test of whether they predict a measured selectivity. A kinetic rule, which we fixed beforehand, turned their energies into a call of growth on one surface, on the other, or with no selectivity. It was right for 22 of 50 published cases (44%), where always saying “no selectivity” is right for 25. Of the 25 selective cases it got 6 and had 3 backwards, and it called 9 of the other 25 selective. Where all the functionals agreed it was right for 19 of 38. On 24 further cases it got 11, as does that same guess. This tests the slabs, the energies and that rule together, and says nothing of any one energy's accuracy. The simpler comparisons of rates that are given here weren't tested themselves, and neither they nor the methods' agreement should be read as a forecast of whether or where a film grows. Each surface is one small, ideal patch, which is taken to stay as it is. A rate is that of the most reactive site that was found, however scarce, so a face with few such sites can seem as reactive as one with many. Steps, grain boundaries, dirt, later reactions, the precursor's decomposition in the gas and the growth of nuclei are left out, so a ratio of first steps' rates isn't a film's selectivity. This method's transition states missed our check against measurements: r²SCAN+rVV10 put 18 of 19, mostly of small molecules on silicon and metals, lower against the gas than experiments do, and was off by 0.38 eV on average (76% of their mean size, or 3.7 decades in a rate at 250 °C), and rev-vdW-DF2 by 0.30 eV (59%). A second check judged r²SCAN+rVV10's mean errors by pass marks that we fixed beforehand. Its measurements are mostly of small molecules, and its desorptions mostly of weakly bound ones, near 200 K. The 55 free-energy barriers to desorption from metals were 22% off, mostly too high, which passes, but is no better than guessing one value for all (rev-vdW-DF2 was 30% off, mostly too low, and misses). Without Au and Ag r²SCAN+rVV10's error is 32%, which would miss. The 31 on bare oxides and graphite were 18% off, which passes (rev-vdW-DF2 was 29% off, and misses). The 20 prefactors of desorption were 1.5 decades off, mostly too high, which only just passes, but is no better than guessing one value for all. The 16 free-energy barriers to a first reaction on metals were 26% off, mostly too low, which misses (rev-vdW-DF2 was 26% off, mostly too low, and misses). The 14 free-energy barriers to a layer's decomposition on metals were 51% off, mostly too high, which misses, and is no better than guessing one value for all (rev-vdW-DF2 was 50% off, and misses). The worst was four times too high, in a perfect layer that left its fragments no free site, and 3 more layers gave no value. The 10 chances that a precursor reacts at a collision were 4.2 decades off, too high in 8, which misses, and is no better than guessing one value for all (rev-vdW-DF2 was 4.0 decades off, too high in 8, and misses). About half of those references are our estimates from the dose that saturates a face, whereas the calculation is for its best site. The 12 chances that H₂ or CH₄ reacts at a collision with a metal were 1.6 decades off, too high in 12, which passes (rev-vdW-DF2 was 1.0 decades off, too high in 10, and passes). The 43 full layers' densities were 27% off, which misses. On metals the outcome was right for 42 of 43 molecules that react on heating, and 18 of 27 that leave whole, which misses. Another 5 of its slowest cases hadn't ended. No rate was checked for a precursor of Mo, Ru or Hf, on a native oxide, or for any precursor on a layer. The SiO₂ slab isn't in its lowest form. The values here count from the slab as it was prepared, unless they say otherwise.", "definitions": "Energies are electronic ones, in eV, with no zero-point term. A binding energy, a top and a reaction energy count from the surface and the molecule apart, and are negative where they lie lower. A reaction's top is its highest saddle, or what stands in for one, and its products may lie higher still. Its barrier is that top above the whole molecule's bound state, as it's given. No barrier was searched between that state and the gas or a path's start, so the desorption barrier is taken as the binding's size. A reaction's values are those of the site where its path was followed, and its product may lie lower at another. A table of the fastest reaction's rates takes each method's own fastest at each temperature. But on a layer each reaction's way in from the gas was followed too, and gives the top where it's the harder step. A layer's loss counts from the intact layer, with any co-reactant apart. It's that of one of the better-held molecules, so a weaker one may go sooner, and the last ones later. A method that has no value for it is given r²SCAN+rVV10's in the fates. Those and the uptakes are a freshly dosed layer's, before any co-reactant. A star marks what is bound to the surface, and ·H a molecule or ligand that has taken up a hydrogen.", "rates": {"about": "Rates are by transition-state theory, from each named method's energies on r²SCAN+rVV10's structures, with a value for each temperature. The spread is the range of the methods' logarithms. rev-vdW-DF2 and optB88-vdW are close kin, so their agreement shows little. Gases are ideal, with their translation, rigid rotation, symmetry number and spin. Calculated vibrations are r²SCAN+rVV10's harmonic ones, of the whole molecule and of the surface's light atoms that it engages. A small imaginary one counts as real, and any under 50 cm⁻¹ is raised to that. Vibrations from the clean face are r²SCAN+rVV10's harmonic ones for the same sort of state without the inhibitor, so they leave out any entropy that crowding takes. Estimated vibrations come from a rule of ours, which turns a gas's rigid motions into soft vibrations and is fitted to calculated ones, so their prefactors are only typical ones. On 919 calculated states, most of them outside that fit, it misses the free energy's thermal part by 12% on average (about 13-fold in a rate at 280 °C), and by far more with bulky ligands, so it's shifted to match a like calculated state where there is one. Every site is taken to cover 0.2 nm², to match the calculated one, to ignore its neighbours and to trap each molecule that strikes it while it's empty. Desorption follows from that by detailed balance. “At once” marks a constant over kT/h, about 10¹³ s⁻¹, where this theory fails and no spread is given. A reaction's rate is how fast an unreacted site is converted for good, if that were its only reaction. A product can fall back until its by-product leaves, or until a further step uses it up, which is assumed to take a second. Only the time that a site spends unreacted is counted, so a rate can exceed that step's. A layer's group that leaves as a molecule counts as lost only once it's in the gas. An H atom that splits off an arriving molecule on a metal is assumed not to return. The rate includes the wait for a molecule, so it can't exceed the collisions, and methods that all reach that limit may still differ on the barrier. Tunnelling, other conformers and a weakly bound molecule's free gliding are left out, so the spread isn't the whole error. These are single steps on an ideal face, and not rates of growth.", "celsius": [150, 250, 350], "pressures_Pa": {"precursor": 10, "inhibitor": 100, "co-reactant": 100}}, "surfaces": {"W(110)": {"is": "bare W(110)", "work_function_eV": {"r²SCAN+rVV10": 4.99}}, "SiO₂": {"is": "amorphous SiO₂ with 4.1 OH per nm²", "note": "This is one patch of 1.5 nm² of one glass, whose sites differ from each other and from other patches'. It has strained small rings, and hollows about 5 Å deep.", "slab's_band_edges_from_the_vacuum_eV": {"r²SCAN+rVV10": {"highest_filled": -8.15, "lowest_empty": -1.93}, "HSE06-D3(BJ)": {"highest_filled": -9.09, "lowest_empty": -1.75}}}}, "precursor_on_the_clean_surfaces": {"W(110)": {"cell": "1.13 nm², 64 atoms before the gas, 3×3 k-points and 510 eV", "whole_molecule": {"held_by": "4 bonds between its Hf and the face's W and 3 bonds between its Cl and the face's W", "shortest_distances_Å": {"its Hf to the face's W": 2.76, "its Cl to the face's W": 2.51}, "its_most_stretched_bond": "Hf–Cl, by 10%", "bader_charge_of_the_bound_molecule_e": -0.65, "binding_energy_eV": {"r²SCAN+rVV10": -3.09, "rev-vdW-DF2": -2.74, "optB88-vdW": -2.7, "spread": "0.39 eV (13%)"}, "vibrations": "calculated", "desorption": {"log10_prefactor_per_second_at_250_C": 17.4, "log10_rate_constant_per_second": {"r²SCAN+rVV10": [-18.1, -11.3, -6.7], "rev-vdW-DF2": [-14.0, -8.0, -3.9], "optB88-vdW": [-13.5, -7.6, -3.6], "spread": [4.6, 3.7, 3.1]}}}, "fastest_reaction_by_r²SCAN+rVV10_at_250_C": {"equation": "HfCl₄ → HfCl₃* + Cl*", "doubts": ["Some of these results are doubtful; see the notes after them."], "sort": "scission of its Hf–Cl bond", "lengths_at_its_top_Å": {"Hf–Cl, parting": 3.27}, "bader_charge_of_the_gas's_atoms_at_its_end_e": -1.16, "barrier_eV": {"r²SCAN+rVV10": 0.07, "rev-vdW-DF2": 0.12, "optB88-vdW": 0.26, "spread": "0.19 eV"}, "top_eV": {"r²SCAN+rVV10": -3.02, "rev-vdW-DF2": -2.62, "optB88-vdW": -2.44, "spread": "0.58 eV (19%)"}, "reaction_energy_eV": {"rev-vdW-DF2": -2.66, "optB88-vdW": -2.48}, "vibrations": "calculated", "log10_prefactor_per_second_at_250_C": 12.2, "notes_on_the_results": {"doubts": ["By r²SCAN+rVV10 at 250 °C its product mostly falls back, so its rate rests on the assumed further step, and would be higher if that is quicker, as when its parts move apart on the metal or one of them desorbs."]}}, "log10_rate_of_the_fastest_reaction_per_site_per_second": {"r²SCAN+rVV10": [-0.8, -0.7, -0.6], "rev-vdW-DF2": [-1.3, -1.1, -1.0], "optB88-vdW": [-3.1, -2.6, -2.2], "spread": [2.3, 1.9, 1.6]}}, "SiO₂": {"cell": "1.45 nm², 101 atoms before the gas, 1×1 k-points and 540 eV", "whole_molecule": {"held_by": "2 bonds between its Hf and the face's O and 2 hydrogen bonds between its Cl and the face's H", "shortest_distances_Å": {"its Hf to the face's O": 2.32, "its Cl to the face's H": 2.36}, "its_most_stretched_bond": "Hf–Cl, by 6%", "bader_charge_of_the_bound_molecule_e": -0.04, "binding_energy_eV": {"r²SCAN+rVV10": -1.32, "rev-vdW-DF2": -1.03, "optB88-vdW": -1.28, "HSE06-D3(BJ)": -1.36, "ωB97M-V": -1.44, "spread": "0.41 eV (31%)"}, "vibrations": "calculated", "desorption": {"log10_prefactor_per_second_at_250_C": 17.4, "log10_rate_constant_per_second": {"r²SCAN+rVV10": [3.0, 5.7, 7.6], "rev-vdW-DF2": [6.4, 8.5, 9.9], "optB88-vdW": [3.5, 6.2, 8.0], "HSE06-D3(BJ)": [2.5, 5.4, 7.3], "ωB97M-V": [1.6, 4.6, 6.7], "spread": [4.8, 3.9, 3.2]}}}, "fastest_reaction_by_r²SCAN+rVV10_at_250_C": {"equation": "O–H* + HfCl₄ → O–HfCl₃* + HCl", "sort": "exchange of its Cl with the face's O–H", "lengths_at_its_top_Å": {"O–H, parting": 1.39, "H–Cl, forming": 1.43, "Hf–O, forming": 2.1}, "barrier_eV": {"r²SCAN+rVV10": 0.59, "rev-vdW-DF2": 0.57, "optB88-vdW": 0.59, "HSE06-D3(BJ)": 0.63, "ωB97M-V": 0.72, "spread": "0.15 eV (25%)"}, "top_eV": {"r²SCAN+rVV10": -0.73, "rev-vdW-DF2": -0.47, "optB88-vdW": -0.69, "HSE06-D3(BJ)": -0.73, "ωB97M-V": -0.72, "spread": "0.26 eV (36%)"}, "reaction_energy_with_the_by_product_in_the_gas_eV": {"r²SCAN+rVV10": -0.56, "rev-vdW-DF2": -0.43, "optB88-vdW": -0.59, "HSE06-D3(BJ)": -0.66, "ωB97M-V": -0.67, "spread": "0.24 eV (43%)"}, "desorption_barrier_of_the_by_product_eV": {"r²SCAN+rVV10": 0.5, "rev-vdW-DF2": 0.4, "optB88-vdW": 0.49, "HSE06-D3(BJ)": 0.43, "ωB97M-V": 0.49, "spread": "0.10 eV (20%)"}, "vibrations": "calculated", "log10_prefactor_per_second_at_250_C": 12.5}, "log10_rate_of_the_fastest_reaction_per_site_per_second": {"r²SCAN+rVV10": [4.2, 4.1, 4.0], "rev-vdW-DF2": [4.1, 3.7, 3.1], "optB88-vdW": [4.2, 4.1, 4.0], "HSE06-D3(BJ)": [4.2, 4.1, 4.0], "ωB97M-V": [4.1, 4.1, 4.0], "spread": [0.1, 0.4, 0.9]}}}, "inhibitor_on_the_clean_surfaces": {"W(110)": {"cell": "1.13 nm², 64 atoms before the gas, 3×3 k-points and 510 eV", "whole_molecule": {"held_by": "6 bonds between its C and the face's W", "shortest_distances_Å": {"its C to the face's W": 2.14}, "its_most_stretched_bond": "C–C, by 19%", "bader_charge_of_the_bound_molecule_e": -1.31, "binding_energy_eV": {"r²SCAN+rVV10": -5.16, "rev-vdW-DF2": -4.61, "optB88-vdW": -4.44, "spread": "0.72 eV (14%)"}, "vibrations": "calculated", "desorption": {"log10_prefactor_per_second_at_250_C": 19.3, "log10_rate_constant_per_second": {"r²SCAN+rVV10": [-41.9, -30.1, -22.2], "rev-vdW-DF2": [-35.4, -24.9, -17.8], "optB88-vdW": [-33.3, -23.2, -16.4], "spread": [8.6, 6.9, 5.8]}}}, "fastest_reaction_by_r²SCAN+rVV10_at_250_C": {"equation": "BuCCH → C₆H₉* + H*, by C–H scission", "doubts": ["Some of these results are doubtful; see the notes after them."], "sort": "scission of its C–H bond", "lengths_at_its_top_Å": {"C–H, parting": 1.65}, "bader_charge_of_the_gas's_atoms_at_its_end_e": -1.99, "barrier_eV": {"r²SCAN+rVV10": 1.2, "rev-vdW-DF2": 1.13, "optB88-vdW": 1.15, "spread": "0.07 eV (6%)"}, "top_eV": {"r²SCAN+rVV10": -3.96, "rev-vdW-DF2": -3.48, "optB88-vdW": -3.29, "spread": "0.67 eV (17%)"}, "vibrations": "calculated", "log10_prefactor_per_second_at_250_C": 13.7, "notes_on_the_results": {"doubts": ["By r²SCAN+rVV10 at 250 °C its H could return within a second, so its rate holds only if that H is carried off."]}}, "log10_rate_of_the_fastest_reaction_per_site_per_second": {"r²SCAN+rVV10": [0.7, 3.2, 4.7], "rev-vdW-DF2": [1.6, 3.9, 5.1], "optB88-vdW": [1.3, 3.6, 5.0], "spread": [0.9, 0.7, 0.4]}}, "SiO₂": {"cell": "1.45 nm², 101 atoms before the gas, 1×1 k-points and 540 eV", "whole_molecule": {"held_by": "no bond or hydrogen bond, going by distances", "shortest_distances_Å": {"its C to the face's H": 2.22}, "bader_charge_of_the_bound_molecule_e": 0.07, "binding_energy_eV": {"r²SCAN+rVV10": -0.96, "rev-vdW-DF2": -0.89, "optB88-vdW": -1.14, "HSE06-D3(BJ)": -1.02, "ωB97M-V": -0.97, "spread": "0.25 eV (26%)"}, "vibrations": "calculated", "desorption": {"log10_prefactor_per_second_at_250_C": 17.2, "log10_rate_constant_per_second": {"r²SCAN+rVV10": [7.2, 9.1, 10.4], "rev-vdW-DF2": [8.0, 9.8, 11.0], "optB88-vdW": [5.0, 7.3, 8.9], "HSE06-D3(BJ)": [6.4, 8.5, 9.9], "ωB97M-V": [7.0, 9.0, 10.3], "spread": [3.0, 2.5, 2.1]}}}, "fastest_reaction_by_r²SCAN+rVV10_at_250_C": {"equation": "O–H* + BuCCH → O–(BuCCH·H)*", "doubts": ["Some of these results are doubtful; see the notes after them."], "sort": "addition of the face's O–H across its C≡C bond", "lengths_at_its_top_Å": {"O–H, parting": 1.58, "H–C, forming": 1.16, "C–O, forming": 2.35}, "bader_charge_of_the_gas's_atoms_at_its_end_e": 0.61, "barrier_eV": {"r²SCAN+rVV10": 1.51, "rev-vdW-DF2": 1.4, "optB88-vdW": 1.45, "HSE06-D3(BJ)": 1.74, "ωB97M-V": 1.86, "spread": "0.46 eV (30%)"}, "top_eV": {"r²SCAN+rVV10": 0.55, "rev-vdW-DF2": 0.51, "optB88-vdW": 0.31, "HSE06-D3(BJ)": 0.72, "ωB97M-V": 0.89, "spread": "0.58 eV (105%)"}, "vibrations": "calculated", "log10_prefactor_per_second_at_250_C": 11.5, "notes_on_the_results": {"doubts": ["Its reaction energy is that of a lower form of the product, to which no way was calculated."]}}, "log10_rate_of_the_fastest_reaction_per_site_per_second": {"r²SCAN+rVV10": [-6.3, -5.2, -4.4], "rev-vdW-DF2": [-5.9, -4.8, -4.1], "optB88-vdW": [-4.1, -2.9, -2.5], "HSE06-D3(BJ)": [-8.4, -6.8, -5.8], "ωB97M-V": [-10.4, -8.5, -7.2], "spread": [6.3, 5.6, 4.7]}, "other_reactions": [{"equation": "BuCCH → C₆H₉* + H*, by C–H scission, opening one of the face's Si–O bonds", "doubts": ["Some of these results are doubtful; see the notes after them."], "r²SCAN+rVV10": {"top_eV": 1.22}, "notes_on_the_results": {"doubts": ["A stretch of its way has no located saddle, and a higher one may lie there.", "Its reaction energy is that of a lower form of the product, to which no way was calculated."]}}, {"equation": "BuCCH → C₆H₁₀(HO)*, with what it took from the face in brackets", "doubts": ["Some of these results are doubtful; see the notes after them."], "r²SCAN+rVV10": {"top_eV": 1.46}, "notes_on_the_results": {"doubts": ["Its reaction energy is that of a lower form of the product, to which no way was calculated."]}}]}}, "inhibitor_layers": {"W(110)": {"form": "a layer of C₆H₉ from BuCCH, held by C–W bonds (BuCCH → C₆H₉* + ½ H₂)", "height_Å": 7.4, "bonds_to_the_face": {"C–W": {"for_each_molecule": 6.0, "mean_Å": 2.2}}, "share_of_the_face_hidden_from_above": 0.99, "widest_opening_from_above_Å": 0.3, "widest_opening_with_one_missing_Å": 0.6, "energy_of_adding_the_first_eV": {"r²SCAN+rVV10": -4.21, "rev-vdW-DF2": -3.8, "optB88-vdW": -3.69, "spread": "0.52 eV (12%)"}, "loss_by_H₂O": {"equation": "C₆H₉* + H₂O → BuCCH + OH* (one of its paths)", "doubts": ["Some of these results are doubtful; see the notes after them."], "top_eV": {"r²SCAN+rVV10": 0.36, "rev-vdW-DF2": 0.47, "optB88-vdW": 0.5, "spread": "0.14 eV (39%)"}, "note": "In r²SCAN+rVV10 its top is crossed far faster than this, and the rate is set by the escape of what leaves.", "reaction_energy_with_the_by_product_adsorbed_eV": {"r²SCAN+rVV10": -1.29, "rev-vdW-DF2": -1.13, "optB88-vdW": -1.18, "spread": "0.16 eV (12%)"}, "reaction_energy_with_the_by_product_in_the_gas_eV": {"r²SCAN+rVV10": 2.31, "rev-vdW-DF2": 2.12, "optB88-vdW": 2.07, "spread": "0.24 eV (10%)"}, "vibrations": "calculated", "log10_rate_per_molecule_per_second": {"r²SCAN+rVV10": [-21.3, -13.7, -9.9], "rev-vdW-DF2": [-17.3, -11.6, -8.4], "optB88-vdW": [-17.3, -11.2]}, "notes_on_the_results": {"doubts": ["The layer is crowded, in that its weakest molecule gains 1.4 eV less than a lone one in r²SCAN+rVV10. Any one molecule's loss can relieve that, so a fast loss may only thin the layer."]}}}, "SiO₂": {"form": "a layer of C₆H₁₁ from BuCCH, held by C–O bonds, in place of some of the face's H (BuCCH + H* → C₆H₁₁*)", "molecules_in_the_cell": 5, "molecules_per_nm2": 3.4, "height_Å": 4.6, "bonds_to_the_face": {"C–O": {"for_each_molecule": 1.0, "mean_Å": 1.38}}, "share_of_the_face_hidden_from_above": 0.9, "widest_opening_from_above_Å": 2.2, "widest_opening_with_one_missing_Å": 3.0, "face's_protons_left_in_the_cell": {"O–H": 1}, "energy_of_adding_the_first_eV": {"r²SCAN+rVV10": -1.94, "rev-vdW-DF2": -1.84, "optB88-vdW": -2.04, "HSE06-D3(BJ)": -2.02, "ωB97M-V": -1.85, "spread": "0.20 eV (10%)"}, "notes_on_the_results": {"doubts": ["By r²SCAN+rVV10 this form wouldn't be taken up in 100 s at 100 Pa and then stay for a second, between 100 and 300 °C, so the layer may not form."]}}}, "precursor_on_a_full_layer": {"W(110)": {"cell": "1.48 nm², with 204 atoms in the slab and its layer, 2×2 k-points and a cutoff of 510 eV", "not_searched": ["No attack on the inhibitor was searched, since none of the usual sorts suits it and this precursor."], "whole_molecule": {"held_by": "no bond or hydrogen bond, going by distances", "shortest_distances_Å": {"its Hf to an inhibitor's H": 2.94}, "height_of_its_Hf_above_the_undisturbed_layer's_highest_heavy_atom_Å": 2.5, "bader_charge_of_the_bound_molecule_e": 0.01, "binding_energy_eV": {"r²SCAN+rVV10": -0.44, "rev-vdW-DF2": -0.37, "optB88-vdW": -0.56, "spread": "0.19 eV (43%)"}, "vibrations": "estimated", "desorption": {"log10_rate_constant_per_second": {"r²SCAN+rVV10": [12.5, "at once", "at once"], "rev-vdW-DF2": ["at once", "at once", "at once"], "optB88-vdW": [11.1, 12.2, 12.8]}}}, "fastest_reaction_by_r²SCAN+rVV10_at_250_C": {"doubts": ["Some of these results are doubtful; see the notes after them."], "sort": "scission of its Hf–Cl bond", "barrier_eV": {"r²SCAN+rVV10": 2.02, "rev-vdW-DF2": 2.23, "optB88-vdW": 2.17, "spread": "0.21 eV (10%)"}, "top_eV": {"r²SCAN+rVV10": 1.58, "rev-vdW-DF2": 1.86, "optB88-vdW": 1.6, "spread": "0.28 eV (18%)"}, "reaction_energy_eV": {"r²SCAN+rVV10": 1.06, "rev-vdW-DF2": 1.32, "optB88-vdW": 1.43, "spread": "0.37 eV (35%)"}, "vibrations": "from the clean face and estimated", "log10_prefactor_per_second_at_250_C": 12.1, "notes_on_the_results": {"doubts": ["A constrained structure stands in for its transition state, so its rate is rough. By r²SCAN+rVV10 at 250 °C its product mostly falls back, so its rate rests on the assumed further step, and would be higher if that is quicker.", "Its top is a structure with the whole precursor held where its way in between the inhibitors was hardest in the learned potential. That top, and so the barrier, are those of getting in between the inhibitors, and not of the change in bonds.", "The search moved inhibitors by up to 3.3 Å across the face, and the energies include that. No barrier to those moves was calculated, so the layer may block more than this shows.", "Other bonds changed too, or an inhibitor was pushed up, and the energies include that."]}}, "log10_rate_of_the_fastest_reaction_per_site_per_second": {"r²SCAN+rVV10": [-27.5, -25.0, -23.2], "rev-vdW-DF2": [-30.6, -27.4, -25.2], "optB88-vdW": [-31.9, -28.5, -26.1], "spread": [4.4, 3.5, 2.9]}}, "SiO₂": "It wasn't calculated, since this layer isn't shown to stay at any of these temperatures, by any of the methods."}, "precursor_on_a_layer_with_one_molecule_missing": {"W(110)": {"cell": "1.48 nm², with 189 atoms in the slab and its layer, 2×2 k-points and a cutoff of 510 eV", "not_searched": ["No attack on the inhibitor was searched, since none of the usual sorts suits it and this precursor."], "whole_molecule": {"held_by": "no bond or hydrogen bond, going by distances", "shortest_distances_Å": {"its Hf to an inhibitor's H": 3.44}, "height_of_its_Hf_above_the_undisturbed_layer's_highest_heavy_atom_Å": 2.1, "bader_charge_of_the_bound_molecule_e": 0.01, "binding_energy_eV": {"r²SCAN+rVV10": -0.4, "rev-vdW-DF2": -0.32, "optB88-vdW": -0.5, "spread": "0.18 eV (45%)"}, "vibrations": "estimated", "desorption": {"log10_rate_constant_per_second": {"r²SCAN+rVV10": ["at once", "at once", "at once"], "rev-vdW-DF2": ["at once", "at once", "at once"], "optB88-vdW": [11.9, 12.8, "at once"]}}}, "fastest_reaction_by_r²SCAN+rVV10_at_250_C": {"doubts": ["Some of these results are doubtful; see the notes after them."], "sort": "scission of its Hf–Cl bond", "barrier_eV": {"r²SCAN+rVV10": 1.19, "rev-vdW-DF2": 1.39, "optB88-vdW": 1.33, "spread": "0.20 eV (17%)"}, "top_eV": {"r²SCAN+rVV10": 0.78, "rev-vdW-DF2": 1.07, "optB88-vdW": 0.84, "spread": "0.29 eV (37%)"}, "reaction_energy_eV": {"r²SCAN+rVV10": -0.44, "rev-vdW-DF2": -0.1, "optB88-vdW": -0.04, "spread": "0.40 eV (91%)"}, "vibrations": "from the clean face and estimated", "log10_prefactor_per_second_at_250_C": 11.6, "notes_on_the_results": {"doubts": ["A constrained structure stands in for its transition state, so its rate is rough. By r²SCAN+rVV10 at 250 °C its product mostly falls back, so its rate rests on the assumed further step, and would be higher if that is quicker, as when its parts move apart on the metal or one of them desorbs.", "Its top is a structure with the whole precursor held where its way in between the inhibitors was hardest in the learned potential. That top, and so the barrier, are those of getting in between the inhibitors, and not of the change in bonds.", "Other bonds changed too, or an inhibitor was pushed up, and the energies include that."]}}, "log10_rate_of_the_fastest_reaction_per_site_per_second": {"r²SCAN+rVV10": [-11.3, -10.5, -11.0], "rev-vdW-DF2": [-14.7, -13.8, -13.8], "optB88-vdW": [-14.4, -14.4, -14.3], "spread": [3.4, 3.9, 3.3]}}, "SiO₂": "It wasn't calculated, since this layer isn't shown to stay at any of these temperatures, by any of the methods."}, "comparison": {"about": "These are calculated steps on ideal slabs, and no forecast of whether or where a film grows, even where the methods agree. A rule that we built on such steps called 22 of 50 published cases of selective deposition rightly (44%), where always saying “no selectivity” gets 25. What follows comes from the same states as the rates above. The precursor's uptake is how often an empty site gains it for at least a second. Where the bound molecule stays that long, every collision is assumed to count, less any that a calculated saddle before that state turns back. Otherwise it's the collisions times the chance of its likeliest reaction that leaves its central atom there. It has a range where a product can fall back or carry that atom off, or where the whole molecule, if it ignored its neighbours, would fill most sites but leaves within a second, as the further step that uses that state up takes a second or no time. Where r²SCAN+rVV10 has a by-product leave within that second, its calculated exit is the further step, and gives no range. By our own criterion the inhibitor stays where a lone molecule takes the layer's form within 100 s at 100 Pa, and then can't return to the gas within a second. A form that loses an H to a metal, or an acidic one to a bare metallic nitride's N or a metal's adsorbed O (whose hop to the metal is assumed), stays instead unless it's over 0.2 eV uphill in free energy, with that H adsorbed or gone as H₂ at 0.1 Pa, and always where we lack the H's energy. The layer is then taken to be complete, unless heat removes one of its molecules, or takes one over the top of a scission on a metal (other than a β hydrogen's), within a second, which may only thin it, and the precursor then has no rate. Nor has it where a form that wouldn't last crosses such a top, or loses one of two fragments other than H, sooner than it returns to the gas. Otherwise, where no form stays the surface is taken to be clean, though a few molecules may still break there, and where only another form does, whose layer wasn't calculated, the precursor has no rate. A layer is full by our own cut-off on what a further molecule gains, and a missing molecule's site is as it was before the inhibitor came. Further bonds, cross-links and reactions of a molecule's leftover ligands are left out, and only a few sorts of loss were searched. A form that has given off a by-product is assumed not to return, though on a hydroxylated oxide it might, by taking a neighbouring OH's proton.", "the_inhibitor's_fate": {"W(110)": {"note": "These leave out its decomposition, which has no calculated rate.", "r²SCAN+rVV10": ["stays unless it decomposes", "stays unless it decomposes", "stays unless it decomposes"], "rev-vdW-DF2": ["stays unless it decomposes", "stays unless it decomposes", "stays unless it decomposes"], "optB88-vdW": ["stays unless it decomposes", "stays unless it decomposes", "stays unless it decomposes"]}, "SiO₂": {"r²SCAN+rVV10": ["reacts too slowly to stay", "reacts too slowly to stay", "reacts too slowly to stay"], "rev-vdW-DF2": ["reacts too slowly to stay", "reacts too slowly to stay", "reacts too slowly to stay"], "optB88-vdW": ["reacts too slowly to stay", "reacts too slowly to stay", "reacts too slowly to stay"], "HSE06-D3(BJ)": ["reacts too slowly to stay", "reacts too slowly to stay", "reacts too slowly to stay"], "ωB97M-V": ["reacts too slowly to stay", "reacts too slowly to stay", "reacts too slowly to stay"]}}, "log10_of_the_precursor's_uptake_on_W(110)_over_that_on_SiO₂": {"without the inhibitor": {"r²SCAN+rVV10": [0.0, 0.0, 0.0], "rev-vdW-DF2": [0.1, 0.4, 1.0], "optB88-vdW": [0.0, 0.0, 0.1], "spread": [0.1, 0.4, 1.0]}}, "at_250_C": {"the inhibitor": "By r²SCAN+rVV10, on W(110) the inhibitor stays unless it decomposes, and on SiO₂ it reacts too slowly to stay. On W(110) one more molecule would still lower the free energy, by about 1.5 eV, so a real layer is probably denser, and may block better. On W(110) no rate is given for the layer's loss by heat.", "without the inhibitor": "By r²SCAN+rVV10, on W(110) the precursor binds by 3.1 eV and stays, and is assumed to be taken up at every collision, which is an upper limit, as any barrier on its way in is left out. On SiO₂ the precursor is taken up by reacting (O–H* + HfCl₄ → O–HfCl₃* + HCl), at about 10^4 s⁻¹. Its calculated uptake is within tenfold on the two by all 3 methods. It's over 1 s⁻¹ on both by all 3 methods."}}}